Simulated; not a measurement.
{"material": "amorphous Al₄₆Si₂₉B₁₄Ca₁₁ oxide", "family": "silicate glasses and oxynitrides", "design": {"base": "Al", "second": "Si", "second_percent": 29, "third": "B", "third_percent": 14, "fourth": "Ca", "fourth_percent": 11, "nitrogen": 0}, "nominal_atomic_percent": {"Al": 17.76, "B": 5.41, "Ca": 4.25, "O": 61.39, "Si": 11.2}, "method": "One cell of this glass, which learned potentials quenched from the melt and DFT then relaxed. One cell's values scatter about the glass's. Springs kept the hot anions from pairing. So fast a quench leaves more disorder than a real glass has, and the composition may really crystallise or unmix. VASP then calculated the cells in r²SCAN+rVV10 at one k-point, without spin. A cell counts as relaxed if no force is over 0.15 eV/Å. A learned potential proposes how the ions follow a strain or a field, and directions in which it slides are pinned. That can leave one cell's modulus a fifth too high. The moduli are Voigt's averages, an upper bound. Neighbours are counted within 1.32 times the cation's usual distance to its three nearest anions, and their means are over the cations. The mean bond length averages each kind of bond's median. The formation energy is from the elements' crystals and molecules, whose runs had their own cutoff and k-meshes, with no correction. The electrons' responses are plain r²SCAN's. The spectrum is of independent electrons on a finer mesh, with the empty bands raised by HSE06's shift. Tauc's line is fitted where α is 30,000 to 200,000 per cm, and no gap is given where it ends well below the cells' lowest transitions. The index is at 633 nm, from ε∞ in a finite field, with that spectrum's dispersion.", "check_against_measurements": {"summary": "Against measurements on dense films and bulk glasses of oxides and oxynitrides, this method's mean error, and its root-mean-square error in a change, were: density 1% low and 5% (45 cases); Young's modulus 18% low and 21% (29 cases); index 1% high and 3% (34 cases); dielectric constant κ 3% low and 37% (76 cases); Tauc gap 13% low and 23% (31 cases, and 1 with no value). Over amorphous materials of all sorts, they were 1% high and 2% for 50 bond lengths, and 1% high and 13% for 53 coordination numbers. No formation energy or thermal conductivity was compared.", "properties": {"density": {"bar": "met", "least_change_taken_as_resolved": "12%"}, "Young's modulus": {"bar": "missed, with an error in a change of 21% (23% among films), against a bar of 11% and 64% for predicting no change", "least_change_taken_as_resolved": "26%"}, "refractive index": {"bar": "missed, with an error in a change of 4.1% among films, against a bar of 3.5% and 19% for predicting no change", "least_change_taken_as_resolved": "7%"}, "dielectric constant κ": {"bar": "missed, with an error in a change of 37% (45% among films), against a bar of 15% and 90% for predicting no change", "least_change_taken_as_resolved": "45%"}, "Tauc gap": {"bar": "missed, with an error in a change of 23%, against a bar of 9% and 39% for predicting no change", "least_change_taken_as_resolved": "26%"}, "mean bond length": {"bar": "missed, with an error in a change of 2.7% among films, against a bar of 2% and 22% for predicting no change", "least_change_taken_as_resolved": "4%"}, "mean coordination number": {"bar": "missed, with an error in a change of 13% (15% among films), against a bar of 10% and 69% for predicting no change", "least_change_taken_as_resolved": "17%"}}}, "caution": "Some of these results are doubtful; see the notes after them.", "atoms_in_the_cell": {"Al": 17, "B": 5, "Ca": 4, "O": 59, "Si": 11}, "density_g_per_cm3": 2.727, "youngs_modulus_gpa": 88.187, "mean_coordination": 4.297, "mean_bond_length_angstrom": 1.805, "formation_energy_ev_per_atom": -3.036, "bulk_modulus_gpa": 55.412, "shear_modulus_gpa": 35.71, "failures": [], "structure_from_the_learned_potential": {"cubic_cell_side_angstrom": 10.571, "positions_angstrom": {"Al": [[0.477, 8.356, 5.531], [1.263, 1.452, 1.674], [3.554, 10.349, 2.532], [4.559, 2.93, 2.126], [3.03, 2.336, 10.458], [0.438, 0.937, 6.295], [6.503, 1.862, 10.323], [8.118, 8.058, 4.691], [3.122, 10.02, 5.649], [2.04, 3.754, 2.632], [2.74, 3.4, 6.93], [8.56, 4.855, 5.703], [1.406, 9.732, 10.539], [2.747, 2.093, 4.538], [6.416, 6.218, 3.787], [8.977, 3.607, 10.368], [7.749, 8.278, 1.463]], "B": [[4.053, 7.913, 4.183], [4.757, 3.179, 8.526], [7.8, 3.349, 8.022], [4.808, 5.356, 0.692], [6.392, 10.113, 3.448]], "Ca": [[1.524, 7.474, 2.456], [6.746, 5.682, 9.072], [4.095, 6.44, 6.688], [9.531, 0.055, 3.547]], "O": [[1.372, 2.19, 3.317], [3.748, 8.414, 5.431], [7.668, 6.241, 5.045], [7.351, 3.34, 9.378], [6.73, 9.503, 8.467], [1.608, 9.298, 8.84], [4.199, 4.226, 7.874], [1.861, 10.253, 1.779], [5.615, 0.39, 10.3], [1.691, 1.045, 10.261], [5.409, 10.395, 2.725], [10.096, 1.221, 1.706], [1.834, 3.139, 1.002], [8.299, 7.454, 8.812], [8.213, 2.183, 7.496], [1.373, 5.164, 3.35], [8.201, 1.347, 10.53], [6.46, 8.428, 0.328], [9.802, 8.504, 4.304], [4.048, 4.533, 1.426], [0.307, 7.057, 9.583], [4.341, 6.322, 10.418], [8.501, 3.919, 1.449], [2.676, 7.018, 8.534], [9.381, 0.979, 5.549], [6.545, 1.353, 5.68], [4.039, 2.549, 5.86], [3.7, 1.488, 1.471], [7.35, 9.828, 4.222], [1.634, 2.204, 5.971], [4.639, 2.917, 9.884], [5.514, 2.205, 7.908], [2.355, 8.095, 0.438], [4.805, 6.752, 4.226], [1.276, 9.987, 5.706], [4.29, 0.151, 6.718], [2.221, 2.754, 8.619], [10.213, 9.906, 10.522], [3.565, 3.3, 3.497], [10.253, 5.208, 5.48], [3.269, 0.438, 4.18], [8.239, 3.273, 5.031], [0.403, 7.667, 7.084], [7.846, 4.537, 7.361], [4.367, 8.81, 9.481], [8.049, 8.537, 6.369], [10.37, 2.891, 9.717], [6.423, 4.61, 3.164], [6.208, 5.216, 0.699], [6.198, 2.694, 1.453], [1.487, 7.128, 4.762], [3.568, 8.515, 3.045], [8.317, 9.934, 1.741], [2.291, 4.879, 5.984], [8.971, 5.267, 9.809], [7.259, 7.588, 3.032], [6.058, 7.11, 7.533], [9.067, 7.332, 0.855], [0.229, 0.972, 7.972]], "Si": [[5.829, 9.454, 9.824], [1.178, 7.814, 8.449], [8.084, 1.935, 5.886], [9.179, 0.303, 0.7], [0.842, 1.92, 9.053], [3.433, 7.585, 9.908], [5.129, 1.491, 6.485], [1.16, 5.527, 4.971], [6.977, 4.138, 1.751], [7.276, 8.176, 7.703], [9.332, 6.82, 9.926]]}}, "structure_relaxed_by_dft": {"cubic_cell_side_angstrom": 10.545, "positions_angstrom": {"Al": [[0.474, 8.337, 5.51], [1.268, 1.444, 1.657], [3.53, 10.31, 2.531], [4.531, 2.93, 2.139], [3.019, 2.348, 10.434], [0.434, 0.931, 6.28], [6.455, 1.874, 10.305], [8.108, 8.048, 4.669], [3.117, 9.988, 5.648], [1.989, 3.741, 2.638], [2.732, 3.403, 6.918], [8.532, 4.86, 5.7], [1.403, 9.7, 10.507], [2.72, 2.083, 4.531], [6.397, 6.204, 3.78], [8.944, 3.569, 10.353], [7.743, 8.253, 1.454]], "B": [[4.024, 7.882, 4.161], [4.753, 3.173, 8.508], [7.762, 3.348, 8.003], [4.816, 5.349, 0.702], [6.376, 10.084, 3.445]], "Ca": [[1.426, 7.471, 2.439], [6.725, 5.694, 9.069], [4.113, 6.419, 6.654], [9.549, 0.073, 3.517]], "O": [[1.342, 2.163, 3.311], [3.748, 8.389, 5.418], [7.648, 6.245, 5.033], [7.312, 3.343, 9.363], [6.74, 9.505, 8.44], [1.624, 9.269, 8.812], [4.195, 4.223, 7.859], [1.834, 10.215, 1.778], [5.596, 0.385, 10.29], [1.692, 1.041, 10.238], [5.385, 10.364, 2.729], [10.073, 1.23, 1.664], [1.82, 3.146, 1.0], [8.304, 7.442, 8.797], [8.183, 2.181, 7.475], [1.322, 5.149, 3.349], [8.165, 1.364, 10.493], [6.467, 8.389, 0.304], [9.796, 8.478, 4.254], [4.045, 4.526, 1.422], [0.33, 7.013, 9.556], [4.368, 6.304, 10.375], [8.494, 3.873, 1.469], [2.688, 6.989, 8.503], [9.361, 0.973, 5.527], [6.526, 1.35, 5.646], [4.022, 2.541, 5.849], [3.662, 1.486, 1.481], [7.349, 9.801, 4.204], [1.615, 2.21, 5.963], [4.638, 2.898, 9.868], [5.511, 2.201, 7.886], [2.356, 8.068, 0.439], [4.781, 6.722, 4.193], [1.272, 9.963, 5.691], [4.276, 0.147, 6.72], [2.223, 2.744, 8.597], [10.18, 9.88, 10.469], [3.523, 3.302, 3.499], [10.221, 5.23, 5.506], [3.256, 0.433, 4.179], [8.23, 3.277, 5.019], [0.405, 7.645, 7.06], [7.799, 4.538, 7.343], [4.368, 8.79, 9.451], [8.077, 8.527, 6.351], [10.342, 2.887, 9.676], [6.408, 4.582, 3.188], [6.221, 5.206, 0.726], [6.17, 2.68, 1.465], [1.497, 7.121, 4.745], [3.525, 8.489, 3.03], [8.3, 9.914, 1.726], [2.287, 4.876, 5.974], [8.947, 5.24, 9.807], [7.237, 7.571, 3.013], [6.063, 7.114, 7.518], [9.084, 7.315, 0.87], [0.23, 0.944, 7.955]], "Si": [[5.828, 9.434, 9.791], [1.192, 7.782, 8.42], [8.065, 1.932, 5.864], [9.148, 0.309, 0.671], [0.84, 1.906, 9.028], [3.44, 7.561, 9.882], [5.118, 1.484, 6.468], [1.15, 5.524, 4.969], [6.972, 4.112, 1.778], [7.292, 8.173, 7.683], [9.329, 6.789, 9.909]]}}, "notes_on_the_results": {"known_limit": "Over the 6 cells of amorphous Al₄₆Si₂₉B₁₄Ca₁₁ oxide, 3 of the 32 B atoms have only two neighbours. The learned potential's fast quench often leaves such atoms, so boron's coordination here, and the properties that depend on it, needn't be a real glass's."}, "run_times": ["melt and quench on the learned potential PET-MAD-S 1.6 (with VASP's single points, to correct its pressure), 6 runs (96 to 101 atoms): 4,378 to 6,120 s each on 4 vCPUs (AMD EPYC, Intel Xeon).", "r²SCAN+rVV10 relaxation in VASP, 6 runs (96 to 101 atoms): 286 to 486 s each on 16 vCPUs (AMD EPYC, Intel Xeon).", "r²SCAN response to a field in VASP, 4 runs (96 to 101 atoms): 1,073 to 1,698 s each on 16 vCPUs (AMD EPYC).", "r²SCAN response to a field in VASP (again, by damped steps, as the Born charges had missed their sum rule), 2 runs (96 to 101 atoms): 1,973 to 2,256 s each on 16 vCPUs (AMD EPYC).", "r²SCAN+rVV10 force constants in VASP, 4 runs (96 to 101 atoms): 439 to 798 s each on 16 vCPUs (AMD EPYC).", "r²SCAN+rVV10 elastic constants in VASP, with no result: 1,570 s on 16 vCPUs (AMD EPYC).", "HSE06 levels in VASP, 4 runs (96 to 101 atoms): 103 to 265 s each on 16 vCPUs (AMD EPYC).", "r²SCAN optical spectrum in VASP, 4 runs (96 to 101 atoms): 411 to 645 s each on 16 vCPUs (AMD EPYC, Intel Xeon).", "r²SCAN+rVV10 elastic constants in VASP, 5 runs (96 to 101 atoms): 739 to 1,119 s each on 16 vCPUs (AMD EPYC, Intel Xeon)."]}